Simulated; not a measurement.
{"material": "amorphous Sn₈₀Ge₁₄Zn₆ oxide", "nominal_atomic_percent": {"Ge": 4.76, "O": 65.99, "Sn": 27.21, "Zn": 2.04}, "how_its_cells_were_made": "The learned potential PET-MAD-S 1.6 cooled 6 melts of about 100 atoms (starting temperature 3200 to 3600 K) at 70 to 78 K/ps, with its pressure corrected to DFT's, to 45% of their starting temperature, and then to 300 K in a few ps. VASP, in r²SCAN+rVV10 without spin, then relaxed each glass's atoms and volume at 0 K. Springs kept the hot anions from pairing. So fast a quench leaves more disorder than a real glass has, and the composition may really crystallise or unmix.", "cell": "Number 4 of 6. One cell's values scatter about the glass's.", "atoms_in_the_cell": {"Ge": 5, "O": 66, "Sn": 27, "Zn": 2}, "structure": {"method": "A learned potential's quench, last relaxed in r²SCAN+rVV10 by our DFT code.", "cubic_cell_side_angstrom": 10.709, "positions_angstrom": {"Ge": [[6.59, 0.3, 2.1], [1.93, 7.03, 6.08], [9.24, 5.19, 0.46], [10.56, 1.11, 4.25], [2.34, 9.45, 8.67]], "O": [[3.65, 6.97, 5.46], [5.85, 8.39, 7.92], [6.4, 7.87, 2.06], [4.53, 6.37, 2.91], [1.3, 8.37, 4.94], [5.17, 10.19, 1.48], [4.03, 4.23, 5.01], [9.34, 1.51, 0.24], [1.39, 10.29, 10.59], [4.09, 7.49, 0.7], [9.59, 10.44, 4.8], [0.53, 1.82, 8.81], [4.48, 4.76, 0.73], [10.25, 2.03, 6.22], [6.39, 4.11, 2.26], [7.09, 9.01, 10.21], [5.77, 3.15, 9.68], [0.57, 10.05, 7.86], [9.46, 7.45, 4.88], [7.91, 4.28, 10.37], [9.99, 8.15, 2.12], [2.02, 5.3, 10.21], [3.87, 9.56, 9.58], [10.24, 6.51, 10.36], [10.46, 3.92, 0.12], [1.48, 2.3, 0.67], [4.88, 2.44, 7.02], [1.14, 5.73, 5.03], [9.35, 4.38, 2.2], [6.74, 1.71, 0.98], [9.72, 9.17, 10.44], [6.23, 1.13, 3.54], [5.37, 5.23, 7.21], [8.46, 8.77, 6.94], [3.73, 2.13, 2.29], [2.85, 0.46, 8.03], [7.17, 5.61, 4.37], [6.22, 0.64, 9.05], [2.82, 8.56, 7.16], [8.66, 0.56, 8.62], [4.34, 9.29, 4.31], [3.98, 1.44, 10.66], [1.64, 7.18, 1.95], [3.15, 3.21, 8.83], [2.03, 3.08, 6.41], [7.84, 3.18, 8.14], [0.58, 0.89, 2.58], [0.38, 7.34, 7.12], [2.17, 4.45, 2.56], [6.8, 3.05, 5.14], [0.26, 4.46, 8.05], [8.09, 10.2, 2.11], [1.63, 7.99, 9.57], [6.02, 6.31, 10.0], [2.46, 5.83, 7.44], [9.11, 4.22, 5.44], [8.1, 6.41, 1.13], [5.21, 10.47, 6.61], [0.78, 2.9, 4.14], [9.13, 2.1, 3.4], [8.09, 5.94, 7.68], [3.58, 1.43, 4.77], [7.38, 0.78, 6.28], [6.16, 7.56, 5.41], [1.27, 0.38, 5.25], [2.66, 9.76, 2.31]], "Sn": [[10.38, 2.56, 1.72], [2.58, 0.7, 1.21], [1.31, 1.24, 7.04], [7.96, 6.88, 5.99], [0.83, 6.28, 8.78], [6.09, 5.96, 1.38], [5.31, 8.24, 9.88], [4.46, 1.51, 8.74], [0.61, 8.31, 0.63], [4.46, 8.58, 2.43], [2.87, 5.77, 1.32], [5.08, 2.89, 0.98], [5.19, 5.84, 4.76], [1.33, 3.44, 9.68], [7.64, 2.03, 9.83], [7.94, 3.85, 3.62], [7.15, 10.07, 7.78], [10.31, 0.2, 9.67], [2.8, 3.07, 3.85], [4.64, 8.62, 6.24], [8.31, 2.51, 6.39], [10.3, 9.0, 5.99], [0.34, 4.12, 5.91], [5.52, 1.35, 5.36], [6.75, 4.9, 8.7], [8.22, 8.5, 1.12], [3.67, 4.16, 7.11]], "Zn": [[2.68, 10.29, 4.25], [0.28, 7.19, 3.57]]}}, "density": {"method": "The volume that VASP's r²SCAN+rVV10 gave after the learned potential's quench.", "known_error": "It was 4% from the measured density (root mean square) in 45 oxide glasses and dense films.", "g_per_cm3": 6.43}, "thermal_conductivity": {"method": "Calculated by the harmonic theory of Allen and Feldman, in r²SCAN+rVV10 without spin, by our plane-wave PAW DFT code. That relaxed the cell's atoms again at its volume, to 0.003 eV/Å, and found its force constants by perturbation theory, at 500 eV and Γ. They were interpolated to 4×4×4 wavevectors, with the long-ranged forces of the Born charges. A mode's diffusivity sums its couplings to the others by the heat flux, and we gave that sum's delta function a Gaussian's standard deviation of 1.1 meV, which is four spacings of the lower half of the modes. The modes have Bose–Einstein statistics, and the structure is frozen at every temperature. Anharmonicity, the long free paths of sound waves, any electrons' heat and a film's interfaces are left out.", "known_error": "It usually reads low, and it failed its check on films. For about 55 bulk oxide glasses at room temperature, it gave a median 0.8 of the measured value, and 0.65 to 1.1 for eight in ten. About a quarter of those were measured as diffusivities, which we multiplied by our own heat capacities. For 19 oxide and nitride films the median was 0.8 too, but that range was 0.5 to 1.6, and it predicted the changes between one laboratory's films no better than assuming none. In–Zn and In–Ga–Zn oxides read 0.45 to 0.75, and no oxide of Hf or Zr could be checked. Other temperatures are nearly unchecked, and the cold values can be much lower still, as Si₃N₄'s was at 100 K.", "at_300_k_w_per_m_k": 0.816, "along_x_y_and_z_at_300_k_w_per_m_k": [0.818, 0.817, 0.811], "by_temperature_w_per_m_k": {"100 K": 0.43, "150 K": 0.581, "200 K": 0.687, "250 K": 0.762, "300 K": 0.816, "400 K": 0.882, "500 K": 0.918, "600 K": 0.94}}, "dielectric_response": {"method": "Perturbation theory in r²SCAN+rVV10 by our DFT code, on a shifted 2×2×2 mesh, with the ions' part from the harmonic modes at Γ. One soft mode can dominate that part in a cell.", "known_error": "These weren't themselves checked against measurements. In 356 oxide cells both constants were a median 2% above those of a method in VASP, whose static constant erred by about 25% against measured oxides. That one was 1.6 to 1.8 times too high for five of nine films with much La or Zr, and only 0.4 to 0.6 of the four highest measured constants, those of Nb₂O₅, SrTa₂O₆, LaLuO₃ and a bismuth borate.", "electronic_dielectric_constant": 4.24, "static_dielectric_constant": 15.4, "mean_born_charges_e": {"Ge": 3.88, "O": -2.07, "Sn": 4.17, "Zn": 2.35}}, "run_times": ["r²SCAN+rVV10 relaxation, perturbation theory with a field and Allen–Feldman sums in our DFT code (100 atoms): 638 s on 16 vCPUs (AMD EPYC)."]}